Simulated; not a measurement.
{"film": "amorphous In–Ga–Zn oxide (In:Ga:Zn = 1:1:4)", "defect": "one added H", "method": "Plane-wave PAW DFT in VASP 6.6.1, with the potentials In_d, Ga_d_GW, Zn, O and H, at 450 eV, in a periodic amorphous cell of about 72 metal atoms, made self-consistent at the one k-point (¼, ¼, ¼). Each run begins with a rough one in PBEsol, which in a charged cell gives a BRMIX warning, as it starts from neutral atoms. Every run is a single point at a structure that r²SCAN relaxed in our DFT code, in a cell that a learned potential had quenched. A defect's structure is a minimum from a search about one site. It needn't be the lowest there, nor its charge the stable one. The cell has one defect for about 100 O, and a uniform background cancels any charge. Its O are matched to the perfect film's by the least movement, which also names any vacant site, and a distance from the defect is from the nearest of that site and its H. The O K edge is the absorption of X-rays by one O's 1s electron, in the dipole approximation, as the mean of three polarisations. The cell is made self-consistent, without spin, with a whole 1s electron or half of one taken from that O and from the cell, in the meta-GGA r²SCAN or LAK. With that density held, the empty levels are found at four special k-points. A line's energy is its level, plus the cost in total energy of the whole hole in the same functional, plus one constant for each method, which puts crystalline ZnO's highest peak at 537.6 eV, the median of seven published spectra, which span 1.1 eV. Lines are Gaussians, 1 eV wide at half height, and there are no vibrations or excitations of a second electron. Everything is for 528 to 548 eV. The edge is where the cross-section first reaches 0.25 Mb, the mean energy is weighted by it, and a peak is a maximum that stands out by 3% of the highest. An initial-state shift is the depth of r²SCAN's 1s level with no hole, less the mean in the perfect cell. For that, the levels of the half of the atoms that lie furthest from the defect are aligned with the perfect cell's. The O is the hydroxyl's, or at a vacancy the one within 4 Å whose level the vacancy changes most, up or down. It's compared with the O at the same site of the perfect film. A film's spectrum would be the mean over all its O. The initial-state shifts aren't corrected for the charged defect's periodic images or background. In, Ga and Zn count as bonded to O within 2.65, 2.35 and 2.5 Å, and to H within 2.45, 2.2 and 2.25, and H to O within 1.3.", "film's_making": "The film is modelled by 6 cubic, periodic and stoichiometric cells of 156 atoms, with no surface and no hydrogen of their own. A learned potential cooled each from a melt, at 10 K/ps from 1,900 to 700 K, at no pressure. 2 more of this film's cells were dropped for beginning to crystallise. r²SCAN relaxed the cells to zero pressure, though a cube keeps a shear stress of about 1 GPa, and aged them: it put a vacancy (neutral, and +2) or a proton at each O, or a hydride beside each metal atom, relaxed, undid that and relaxed again, and kept any form that was over 0.04 eV lower with no O–O or metal–metal bond. A wider search can still find lower ones. A sputtered or ALD film isn't made so, and its structure may differ.", "known_errors": "At three sites in r²SCAN with a whole hole, a 3×3×3 mesh in place of the four k-points changed the cross-section by 1% on average, and moved the edge and peaks by at most 0.1 eV, though a faint peak can come or go. No larger cell was tried, and no second code has repeated a spectrum.", "lab_check": "Six measured peaks of crystalline β-Ga₂O₃, In₂O₃ and Mg(OH)₂ were compared with our nearest ones. On the scale that we had fixed beforehand, from the highest peaks of ZnO and MgO, r²SCAN's with a whole hole were 1.0 eV off on average, or 30% of the peaks' spacing, which misses our bar of 15%. That matched different peaks of MgO, so after seeing the spectra we set the scale here on ZnO alone. On it the miss is 0.5 eV (15%) with a whole hole in either functional, which is no fresh test. Half a hole does as well on the oxides, but gives no separate first peak in the hydroxide. The heights weren't checked, and we found no measured spectrum of a film like these or of a defect.", "series": "O K edges: added H atoms in amorphous In–Ga–Zn oxide (In:Ga:Zn = 1:1:4)", "cell": {"name": "cell 6, site 118", "atoms_with_no_defect": "In12 Ga12 Zn48 O84", "side_Å": 12.51, "film's_density_g/cm³": 5.7}, "charge": "+1", "hydrogen_is": "a hydroxyl", "atoms_within_4_Å_of_the_defect_or_described_below,_by_their_numbers_in_this_cell,_xyz_in_Å": "H 156: 0.00 0.00 0.00; O 144: 0.75 -0.40 -0.51; O 118: -1.01 0.98 0.95; Zn 55: 0.22 0.20 -2.41; In 2: 0.88 -2.00 1.17; Zn 51: 2.47 0.55 0.00; In 10: 0.06 2.55 -0.06; O 84: -1.14 -2.42 0.43; Zn 53: -2.58 0.89 -0.01; O 86: -0.65 1.88 -1.92; O 110: 1.65 2.07 1.26; O 88: 2.34 -0.61 1.68; O 154: -0.55 -1.55 -2.79; Zn 62: 1.44 0.90 2.78; O 129: -3.14 -0.47 -1.23; Zn 46: -1.67 0.91 2.83; O 116: 2.77 1.93 -1.28; Ga 14: -1.94 -2.25 2.09; O 115: -0.32 -2.06 2.98; Ga 18: -2.28 -1.67 -2.37; O 104: 1.28 -3.47 -0.40; Zn 58: 0.76 -2.84 -2.28; O 145: -2.80 -0.73 2.59", "about_this_form": ["A wider search in r²SCAN has since found a lower form at this site and charge.", "The film doesn't go back once this defect is undone, so its changes include a lasting rearrangement."], "O": "atom 144", "is": "a hydroxyl's O", "neighbours_(and_how_many_O_each_metal_has)": "Zn at 2.03 Å (5 O), Zn at 2.06 Å (4 O), In at 2.33 Å (6 O); H at 0.997 Å", "from_the_defect_Å": 1.0, "in_the_perfect_film": "Zn at 1.97 Å (4 O), Zn at 1.98 Å (5 O), In at 2.10 Å (6 O), In at 2.27 Å (5 O)", "moved_from_there_Å": 0.53, "initial-state_shift_in_r²SCAN_eV": 0.12, "of_which_the_change_from_the_perfect_film_eV": 0.78, "absorption_in_the_perfect_film": {"cross-section_in_Mb_at_every_0.5_eV_from_528_eV": {"r²SCAN, whole hole": "0.00 0.00 0.00 0.00 0.01 0.04 0.12 0.25 0.42 0.62 0.68 0.59 0.51 0.53 0.59 0.64 0.67 0.82 1.03 1.12 1.00 0.89 0.86 0.80 0.66 0.52 0.46 0.46 0.45 0.42 0.37 0.33 0.30 0.28 0.28 0.28 0.29 0.32 0.35 0.36 0.37", "r²SCAN, half a hole": "0.00 0.00 0.00 0.01 0.04 0.10 0.18 0.29 0.47 0.66 0.73 0.60 0.51 0.55 0.58 0.59 0.66 0.83 1.05 1.15 1.11 1.10 1.14 1.09 0.87 0.71 0.67 0.64 0.59 0.53 0.47 0.43 0.39 0.36 0.34 0.33 0.34 0.37 0.39 0.41 0.43", "LAK, whole hole": "0.00 0.00 0.00 0.00 0.01 0.05 0.13 0.26 0.43 0.62 0.65 0.57 0.51 0.53 0.58 0.62 0.66 0.82 1.01 1.07 0.94 0.83 0.81 0.76 0.63 0.49 0.44 0.45 0.44 0.40 0.37 0.33 0.30 0.28 0.28 0.29 0.29 0.32 0.35 0.36 0.37"}, "peaks_in_eV_(and_Mb)": {"r²SCAN, whole hole": "532.9 (0.68), 537.4 (1.12)", "r²SCAN, half a hole": "532.9 (0.73), 537.5 (1.15), 539.1 (1.15)", "LAK, whole hole": "532.8 (0.66), 537.4 (1.08)"}, "edge_eV": {"r²SCAN, whole hole": 531.5, "r²SCAN, half a hole": 531.35, "LAK, whole hole": 531.48}, "mean_energy_eV": {"r²SCAN, whole hole": 538.57, "r²SCAN, half a hole": 538.81, "LAK, whole hole": 538.55}}, "absorption_with_the_defect": {"cross-section_in_Mb_at_every_0.5_eV_from_528_eV": {"r²SCAN, whole hole": "0.00 0.00 0.00 0.00 0.00 0.00 0.00 0.01 0.03 0.09 0.17 0.29 0.44 0.52 0.56 0.65 0.75 0.83 0.92 1.16 1.52 1.70 1.44 1.15 1.01 0.83 0.65 0.58 0.54 0.44 0.35 0.28 0.27 0.27 0.27 0.28 0.28 0.29 0.31 0.33 0.34", "r²SCAN, half a hole": "0.00 0.00 0.00 0.00 0.00 0.00 0.01 0.03 0.07 0.12 0.19 0.30 0.40 0.44 0.45 0.50 0.57 0.58 0.65 0.88 1.17 1.30 1.36 1.45 1.49 1.37 1.19 1.16 0.98 0.72 0.54 0.43 0.39 0.37 0.37 0.37 0.35 0.35 0.38 0.40 0.38", "LAK, whole hole": "0.00 0.00 0.00 0.00 0.00 0.00 0.00 0.01 0.03 0.08 0.15 0.27 0.42 0.51 0.55 0.66 0.74 0.82 0.91 1.13 1.48 1.70 1.45 1.13 0.98 0.81 0.64 0.56 0.53 0.45 0.36 0.29 0.26 0.26 0.27 0.27 0.28 0.28 0.30 0.33 0.34"}, "peaks_in_eV_(and_Mb)": {"r²SCAN, whole hole": "538.4 (1.71)", "r²SCAN, half a hole": "539.9 (1.50)", "LAK, whole hole": "538.5 (1.70)"}, "edge_eV": {"r²SCAN, whole hole": 533.35, "r²SCAN, half a hole": 533.29, "LAK, whole hole": 533.44}, "mean_energy_eV": {"r²SCAN, whole hole": 539.31, "r²SCAN, half a hole": 540.0, "LAK, whole hole": 539.33}}, "change_from_the_perfect_film_eV": {"edge": {"r²SCAN, whole hole": 1.84, "r²SCAN, half a hole": 1.94, "LAK, whole hole": 1.96}, "mean energy": {"r²SCAN, whole hole": 0.75, "r²SCAN, half a hole": 1.2, "LAK, whole hole": 0.77}}, "run_times": ["r²SCAN ground state, with core levels and field gradients, in VASP, 2 runs (156 to 157 atoms): 728 to 788 s each on 16 vCPUs (Intel Xeon).", "r²SCAN single point with a core hole, and its absorption at that density, in VASP, 2 runs (156 to 157 atoms): 2,014 to 2,827 s each on 16 vCPUs (AMD EPYC, Intel Xeon).", "r²SCAN single point with half a core hole, and its absorption at that density, in VASP, 2 runs (156 to 157 atoms): 1,816 to 2,068 s each on 16 vCPUs (AMD EPYC).", "LAK single point with a core hole, and its absorption at that density, in VASP, 2 runs (156 to 157 atoms): 2,107 to 2,123 s each on 16 vCPUs (Intel Xeon).", "LAK ground state, with core levels and field gradients, in VASP, 2 runs (156 to 157 atoms): 534 to 784 s each on 16 vCPUs (AMD EPYC, Intel Xeon)."]}